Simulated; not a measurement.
{"formula": "C16H15N3", "space_group": "P-1", "property": "Bader charges", "method": {"name": "r²SCAN+rVV10, with Bader's analysis of the density", "program": "our DFT code", "known_error": "In our tests on over 100 crystals, our DFT code's and VASP's mean charges of an element differed by 0.01 e in the median, and by about 0.3 e at most, in perchlorates, where our DFT code's match a calculation with all the electrons."}, "notes": ["Sites are numbered by element in the order of the structure's list, and are given only where an element's atoms differ by 0.05 e or more.", "A Bader charge is not an oxidation state: in a salt it's usually smaller, and in an alloy it also counts how the atoms share the space.", "Our own script averages the atoms' charges, and gives any maximum of the density on a bond between two like atoms of a non-metal or metalloid to those atoms.", "The remaining notes are on the crystal's structure and ground state.", "In a crystal of molecules, the gap in r²SCAN+rVV10 was typically 35 to 45% narrower than by G₀W₀ in our tests."], "structure": {"cell": {"a": 7.901, "b": 7.743, "c": 9.785, "alpha": 89.42, "beta": 83.22, "gamma": 90.23}, "sites": [["C", "2i", 0.0322, 0.2769, 0.4349], ["C", "2i", 0.0659, 0.7638, 0.1239], ["C", "2i", 0.0733, 0.498, 0.2534], ["C", "2i", 0.0818, 0.5416, 0.7929], ["C", "2i", 0.0891, 0.1842, 0.5427], ["C", "2i", 0.1469, 0.3861, 0.3524], ["C", "2i", 0.1507, 0.7315, 0.5906], ["C", "2i", 0.1551, 0.4249, 0.8812], ["C", "2i", 0.1676, 0.7078, 0.7428], ["C", "2i", 0.1712, 0.9084, 0.1023], ["C", "2i", 0.258, 0.1938, 0.5684], ["C", "2i", 0.3089, 0.8739, 0.175], ["C", "2i", 0.3188, 0.3893, 0.3759], ["C", "2i", 0.3215, 0.4624, 0.9339], ["C", "2i", 0.3737, 0.2937, 0.4831], ["C", "2i", 0.4598, 0.9864, 0.1859], ["H", "2i", -0.0012, 0.104, 0.6074], ["H", "2i", 0.1085, 0.8165, 0.8019], ["H", "2i", 0.1496, 0.0227, 0.0426], ["H", "2i", 0.2078, 0.8527, 0.5499], ["H", "2i", 0.22, 0.6279, 0.533], ["H", "2i", 0.3018, 0.7064, 0.7589], ["H", "2i", 0.2988, 0.1234, 0.6548], ["H", "2i", 0.3358, 0.5979, 0.9598], ["H", "2i", 0.3312, 0.383, 0.0253], ["H", "2i", 0.4073, 0.4718, 0.313], ["H", "2i", 0.4286, 0.4284, 0.8574], ["H", "2i", 0.4518, 0.1044, 0.1253], ["H", "2i", 0.4216, 0.0792, 0.8516], ["H", "2i", 0.4664, 0.0231, 0.2927], ["H", "2i", 0.5059, 0.3, 0.5023], ["N", "2i", 0.0832, 0.2748, 0.9202], ["N", "2i", 0.1474, 0.6515, 0.2081], ["N", "2i", 0.296, 0.719, 0.2397]], "relaxed_in": "r²SCAN+rVV10", "starting_structure": "a measured one from the Crystallography Open Database"}, "values": {"mean_charges_e": {"C": 0.14, "H": 0.05, "N": -0.99}, "charges_of_unlike_sites_e": {"C1": -0.02, "C2": 0.91, "C3": 0.43, "C4": 0.02, "C5": -0.03, "C6": -0.02, "C7": 0.02, "C8": 0.62, "C9": 0.03, "C10": -0.05, "C11": -0.05, "C12": 0.48, "C13": -0.04, "C14": -0.03, "C15": -0.04, "C16": -0.01, "H1": 0.06, "H2": 0.03, "H3": 0.13, "H4": 0.03, "H5": 0.04, "H6": 0.02, "H7": 0.05, "H8": 0.03, "H9": 0.03, "H10": 0.09, "H11": 0.06, "H12": 0.03, "H13": 0.04, "H14": 0.04, "H15": 0.06, "N1": -1.32, "N2": -0.92, "N3": -0.72}, "mean_basin_volumes_Å3": {"C": 9.8, "H": 6.7, "N": 13.2}}, "ground_state": {"method": "r²SCAN+rVV10", "program": "our DFT code", "energy_above_hull_meV_per_atom": 169, "magnetic_order": "none"}, "run_times": {"this_property": ["Our DFT code, r²SCAN+rVV10 single point with Bader charges (68 atoms, 72 k-points): 58 s on 16 vCPUs (Intel Xeon)."]}}